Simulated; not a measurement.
{"title": "First ligand exchange, on β-Si₃N₄(0001) with 6.0 NH₂ and 6.0 NH per nm²: AlH₃(NEtMe₂) binds at N–H and loses H as H₂", "sort": "first ligand exchange", "process": "Steps of this sort occur in a precursor's half-cycle of atomic layer deposition. These molecules and this surface are one of many combinations that were calculated for comparison, and need not be a working process.", "equation": "N–H* + AlH₃(NEtMe₂) → N–AlH₂(NEtMe₂)* + H₂", "notation": "A star marks what is bound to the surface. NEtMe₂ is ethyldimethylamine.", "surface": "β-Si₃N₄(0001) with 6.0 NH₂ and 6.0 NH per nm²", "molecules": ["AlH₃(NEtMe₂), (ethyldimethylamine)trihydridoaluminium (DMEAA)", "H₂, hydrogen"], "series": [{"series": "on several surfaces: AlH₃(NEtMe₂) binds at X–H and loses H as H₂", "what_changes": "the surface", "here": "β-Si₃N₄(0001) with 6.0 NH₂ and 6.0 NH per nm²"}, {"series": "on β-Si₃N₄(0001) with 6.0 NH₂ and 6.0 NH per nm²: a precursor of Al binds at N–H and loses H as H₂", "what_changes": "the rest of the precursor", "here": "AlH₃(NEtMe₂)"}], "method": {"slab": "The slab was cut from the bulk crystal, with five atomic planes. Its lowest layers are held at the bulk's places, and their cut bonds are capped with H. Its top was annealed with the learned potential PET-MAD-S 1.6, and r²SCAN+rVV10 then chose among several forms. The cell has r²SCAN+rVV10's own lattice constants. The crystal's own narrow channels run straight through the slab, to its held back. For this record DFT relaxed all but the 60 held atoms of the slab's 159 (Si₄₅N₆₉H₄₅), in a periodic cell of 13.16 by 13.16 Å at 120° (1.50 nm²) that is 27.5 Å high. Any DFT that went into making the slab beforehand, as for its lattice constants, was done in our DFT code, another plane-wave PAW code.", "dft": "Plane-wave PAW DFT in VASP 6.6.1, with a cutoff of 500 eV, the Γ point alone, Gaussian smearing of 0.01 eV and a dipole correction. Each gas is one molecule in a box, at the same cutoff. The PAW datasets are VASP's Al, C_GW_new, H_GW, N_GW_new and Si, whose projectors are applied in real space on slabs. Structures were converged on r²SCAN+rVV10's own forces, to 0.03 eV/Å unless a doubt says otherwise, by our optimiser, in which a learned potential only chooses the next point. Each energy is then a single point from a fresh start, with its total moment held at a whole number. Where a closed shell on a slab had orbitals that polarise easily, or a narrow gap, a start with opposed moments was tried too, and a triplet if that won, if the gap was narrow or, in r²SCAN+rVV10, if one atom had filled and empty levels close together. A molecule with a small gap was tried at other total moments. Other methods began from r²SCAN+rVV10's moments, and on a slab kept an open shell's total. The lowest state is given, and that search can miss a lower one. The values in HSE06-D3(BJ), rev-vdW-DF2 and RPBE are such single points on r²SCAN+rVV10's structures, and not those methods' own minima or saddles. RPBE has no dispersion term, so can put a state that dispersion binds, as it does a large adsorbed molecule, far too high. Short launches in RPBE start each run, seed its spins, and print the charges of r²SCAN+rVV10's orbitals, which they then hold still. Their energies and forces, of which VASP can warn, aren't used.", "search": "Paths were searched with the potential PET-MAD (PET-MAD-S 1.6, learned from r²SCAN without spin), with D3(BJ) added. From 18 choices of reacting atoms it relaxed 265 poses with the bonds half made, tried to climb from 34 of them to saddles, and drove the bonds from 20 other starts, and found 39 paths, repeats included. The choices were of these sorts: at an NH₂ bonded to one Si, with that group's own hydrogen; at an NH bonded to two Si, with that group's own hydrogen; at an NH₂ bonded to one Si, with the proton of a neighbour, an NH bonded to two Si; at an NH bonded to two Si, with the proton of a neighbour, an NH₂ bonded to one Si; at an NH bonded to two Si, with that group's own hydrogen, from a start that also touches an NH₂ bonded to one Si; at an NH₂ bonded to one Si, with that group's own hydrogen, from a start that also touches an NH bonded to two Si; at an NH₂ bonded to one Si, with that group's own hydrogen, from a start that also touches an NH₂ bonded to one Si. A second learned potential made 182 further searches for saddles and relaxed 200 poses of the adsorbed gas. The path that is given began as the second potential's proposal. 10 of the lowest paths were then tried in DFT. The record gives one that runs downhill from the gas if there is one, and otherwise the lowest, preferring those without side reactions. Each saddle has a negative curvature in DFT, and was followed down on both sides. A lower path, or another reaction altogether, may exist. Any barrier between the gas and the path's start wasn't searched for in DFT.", "clusters": "A value “on a cluster” is the slab's in HSE06-D3(BJ), plus the named method's less HSE06-D3(BJ)'s on C4H23AlN4Si2, which is cut from each structure around the reacting atoms, with H on its 5 cut bonds. A gas is its own cluster. Those runs are PySCF's, all-electron and scalar-relativistic (X2C), with density fitting and no counterpoise correction. The functionals are in x2c-TZVPPall with added diffuse functions, and the VV10 and rVV10 terms are evaluated on densities that were converged without them. CCSD(T) is on restricted Hartree–Fock orbitals in x2c-TZVPPall, with a frozen core, and without the empty natural orbitals that MP2 and HSE06 hardly fill. MP2 adds those orbitals and the step to x2c-QZVPPall with diffuse functions, without extrapolating. Whatever the cluster leaves out, such as most of a molecule's binding by dispersion, stays the hybrid's. As a test of the cut, the change from r²SCAN+rVV10 to HSE06-D3(BJ) in the barrier differs by 0.03 eV between cluster and slab, or 3% of that value. In six other cases, ωB97M-V's values on a cluster lay a mean 0.07 eV (6%) from its values on the whole slab in our DFT code, mostly binding more, and 0.19 eV (25%) for one adsorption.", "zero_point_terms": "They are harmonic, from the vibrations of 13 atoms at and around the reacting bonds, with all the others held. Each is for r²SCAN+rVV10's own states, and needn't suit a method whose value is between others. None is given for a value whose free molecule isn't wholly among those atoms. DFT's are from central differences of 0.03 Å, which soften the turning of an X–H, so that a free H₂'s or HF's reads up to about 200i cm⁻¹. "}, "known_errors": ["This sort of step missed our check against measurements. Against 4 measured apparent activation energies, of silanes with silica's OH and of water with Al–CH₃, with zero-point terms added, r²SCAN+rVV10 was off by 0.27 eV on average (31% of their mean size), and too low in 2. On the same structures the error was 0.26 eV (30%) in HSE06-D3(BJ), 0.28 eV (33%) in rev-vdW-DF2, 0.48 eV (56%) in RPBE. Of 5 differences over 0.3 eV between those cases, r²SCAN+rVV10 had the right sign in 3, and was off by 0.45 eV (55%) on average. One reference was measured in supercritical CO₂, and one is our slope through two measured rates. No barrier of a metal precursor, or on a nitride, was checked. As a rough test of energies, one molecule's ligand exchanges in r²SCAN+rVV10 released this share of a whole cycle's measured heat, which includes the film's condensation: 72% for Al₂O₃. These checks, and any counts of repeated searches, are from calculations in our DFT code, another code. On our DFT code's structures for 81 cases, VASP's barriers and energies differed from that code's by a mean 0.016 eV in r²SCAN+rVV10 (1.4% of their mean size), by 0.009 eV or less in HSE06-D3(BJ) and RPBE (under 1%), and by 0.031 eV in rev-vdW-DF2 (3%). In the 38 quickest of 64 cases that were repeated whole, r²SCAN+rVV10's values differed by a median 0.013 eV (1%). But three of those searches ended with another path or site, and had values up to fourfold, or 1.5 eV, apart.", "In 97 random steps of this kind, searched with one potential, a second search with twice the tries found a path more than 0.1 eV lower, or one with no barrier, in 16, where barriers averaged 0.9 eV. Three slower ones hadn't ended, and neither search can find a mechanism that wasn't among its routes.", "In our DFT code, a finer k-mesh moved barriers and reaction energies by under 0.01 eV on average (under 1%), and by 0.17 eV at most.", "Energies are electronic ones, extrapolated to no smearing, with no zero-point, thermal or entropy terms and no spin–orbit coupling. They hold for this slab and coverage, and the slab's size wasn't varied for this case."], "doubts": ["Some of these results are doubtful; see the notes after them."], "reacting_bonds": {"site_and_mechanism": "at an NH₂ bonded to one Si, with that group's own hydrogen, from a start that also touches an NH₂ bonded to one Si (as the search began, since a pair that it drew together doesn't meet on the path)", "bonds_to_form": ["H147–H162", "Al160–N143"], "bonds_to_break": ["N143–H147", "Al160–H162"], "pairs_that_the_search_drew_together": ["Al160–N134"]}, "outcome": "One saddle was found on the path.", "values": [{"quantity": "barrier", "definition": "The energy of the saddle less that of the adsorbed complex. The path itself starts 0.03 eV above the latter, and no barrier between those two was calculated.", "eV": {"r²SCAN+rVV10": 1.08, "CCSD(T) on a cluster": 1.21, "HSE06-D3(BJ)": 1.1, "rev-vdW-DF2": 1.05, "RPBE": 1.29, "ωB97M-V on a cluster": 1.18}, "agreement": "The slab's 3 methods with dispersion span 0.05 eV, or 5% of r²SCAN+rVV10's value.", "zero_point_term_to_add_eV": {"r²SCAN+rVV10": -0.16}}, {"quantity": "saddle's energy from the gas", "definition": "The energy of the saddle less that of the reactants apart. It's negative where the saddle lies below the gas's level.", "eV": {"r²SCAN+rVV10": 0.23, "CCSD(T) on a cluster": 0.37, "HSE06-D3(BJ)": 0.18, "rev-vdW-DF2": 0.3, "RPBE": 1.28, "ωB97M-V on a cluster": 0.3}, "agreement": "The slab's 3 methods with dispersion agree on the sign, and span 0.12 eV, or 52% of r²SCAN+rVV10's value. RPBE, without dispersion, has the same sign as r²SCAN+rVV10."}, {"quantity": "reverse barrier", "definition": "The energy of the saddle less that of the path's end.", "eV": {"r²SCAN+rVV10": 1.11, "CCSD(T) on a cluster": 1.29, "HSE06-D3(BJ)": 1.06, "rev-vdW-DF2": 1.08, "RPBE": 1.08, "ωB97M-V on a cluster": 1.2}, "agreement": "The slab's 3 methods with dispersion span 0.05 eV, or 5% of r²SCAN+rVV10's value.", "zero_point_term_to_add_eV": {"r²SCAN+rVV10": -0.02}}, {"quantity": "adsorption energy", "definition": "The energy of the adsorbed complex less that of the reactants apart. It's negative where the gas binds, before it reacts. Only places near the reacting sites were searched.", "eV": {"r²SCAN+rVV10": -0.85, "CCSD(T) on a cluster": -0.84, "HSE06-D3(BJ)": -0.91, "rev-vdW-DF2": -0.75, "RPBE": -0.01, "ωB97M-V on a cluster": -0.89}, "agreement": "The slab's 3 methods with dispersion agree on the sign, and span 0.16 eV, or 19% of r²SCAN+rVV10's value."}, {"quantity": "reaction energy", "definition": "The energy of the products apart less that of the reactants apart. It's negative where the step releases energy. The surface after was relaxed from this path's end, and may not be in its lowest form.", "eV": {"r²SCAN+rVV10": -1.12, "CCSD(T) on a cluster": -1.17, "HSE06-D3(BJ)": -1.1, "rev-vdW-DF2": -1.07, "RPBE": -0.25, "ωB97M-V on a cluster": -1.14}, "agreement": "The slab's 3 methods with dispersion agree on the sign, and span 0.05 eV, or 4% of r²SCAN+rVV10's value. RPBE, without dispersion, has the same sign as r²SCAN+rVV10."}, {"quantity": "reaction energy to the lowest product found", "definition": "The same equation's energy, to the lowest product of a separate search over sites and conformers, which a learned potential proposed and DFT relaxed. No path to that product was calculated. This case's series take this value. Its route or site, before it relaxed: at an NH₂ bonded to one Si, with that group's own hydrogen. In it N134 is bonded to H140, Si86 and Al160; Al160 is bonded to H163, H161, N134 and N166. It's the lower of the two in r²SCAN+rVV10, but in RPBE the product of the plain reaction energy lies lower.", "eV": {"r²SCAN+rVV10": -1.2, "HSE06-D3(BJ)": -1.17, "rev-vdW-DF2": -1.12, "RPBE": -0.17}, "agreement": "The slab's 3 methods with dispersion agree on the sign, and span 0.08 eV, or 7% of r²SCAN+rVV10's value. RPBE, without dispersion, has the same sign as r²SCAN+rVV10."}, {"quantity": "reaction energy before anything leaves", "definition": "The energy of the path's end less that of the reactants apart.", "eV": {"r²SCAN+rVV10": -0.88, "CCSD(T) on a cluster": -0.92, "HSE06-D3(BJ)": -0.88, "rev-vdW-DF2": -0.78, "RPBE": 0.2, "ωB97M-V on a cluster": -0.9}, "agreement": "The slab's 3 methods with dispersion agree on the sign, and span 0.10 eV, or 11% of r²SCAN+rVV10's value. RPBE, without dispersion, has the opposite sign to r²SCAN+rVV10."}, {"quantity": "desorption energy of what leaves", "definition": "The energy of the products apart less that of the path's end. It includes the surface's relaxation afterwards, and no barrier to it was searched for.", "eV": {"r²SCAN+rVV10": -0.25, "CCSD(T) on a cluster": -0.25, "HSE06-D3(BJ)": -0.22, "rev-vdW-DF2": -0.28, "RPBE": -0.44, "ωB97M-V on a cluster": -0.23}, "agreement": "The slab's 3 methods with dispersion agree on the sign, and span 0.06 eV, or 24% of r²SCAN+rVV10's value. RPBE, without dispersion, has the same sign as r²SCAN+rVV10.", "zero_point_term_to_add_eV": {"r²SCAN+rVV10": -0.12}}], "rate_constants": {"about": "log₁₀ of rates in s⁻¹ over one saddle at one site, by harmonic transition-state theory. Each takes its method's energies, and r²SCAN+rVV10's quantum vibrations of the atoms that the zero-point terms cover, with those under 50 cm⁻¹ raised to that. The spread is that of the methods with dispersion. It isn't the whole error, since tunnelling, other paths, anharmonic motion and the other atoms' entropy are left out. None is given where a barrier is too low for the theory, or from a molecule that the method binds by under 3kT. They haven't been checked against measurements, and aren't rates of growth or etching.", "tables": [{"of": "From the adsorbed complex over the saddle. The molecule can desorb instead, so this doesn't rank gases by how readily they react.", "rates": [{"celsius": 100, "log10_per_second": {"r²SCAN+rVV10": 0.2, "CCSD(T) on a cluster": -1.5, "HSE06-D3(BJ)": 0.0, "rev-vdW-DF2": 0.7, "RPBE": null, "ωB97M-V on a cluster": -1.1}, "spread_in_decades": 2.2}, {"celsius": 200, "log10_per_second": {"r²SCAN+rVV10": 2.9, "CCSD(T) on a cluster": 1.5, "HSE06-D3(BJ)": 2.8, "rev-vdW-DF2": 3.3, "RPBE": null, "ωB97M-V on a cluster": 1.9}, "spread_in_decades": 1.8}, {"celsius": 300, "log10_per_second": {"r²SCAN+rVV10": 4.7, "CCSD(T) on a cluster": 3.5, "HSE06-D3(BJ)": 4.6, "rev-vdW-DF2": 5.0, "RPBE": null, "ωB97M-V on a cluster": 3.8}, "spread_in_decades": 1.5}, {"celsius": 400, "log10_per_second": {"r²SCAN+rVV10": 5.9, "CCSD(T) on a cluster": 5.0, "HSE06-D3(BJ)": 5.8, "rev-vdW-DF2": 6.2, "RPBE": null, "ωB97M-V on a cluster": 5.2}, "spread_in_decades": 1.2}]}]}, "notes": ["HSE06-D3(BJ)'s exact exchange is on VASP's coarser grid (PRECFOCK = Fast). "], "states": {"about": "All of these are r²SCAN+rVV10's, unless a key names another method. An atom's number is its place in the cell, and a bonded neighbour is any atom within about 1.3 times the sum of the covalent radii, which at a saddle can be a mere contact. Energies count from the surface before the step, with any arriving gas far away. An imaginary wavenumber is from DFT's curvature along a direction that the optimiser's model gave, so its size is roughly a lower limit. Stiff vibrations are the harmonic ones above 1300 cm⁻¹, of the atoms around the reacting bonds alone. A slab's gap and edges are those of the whole thin slab at its k-points, surface states and underside included, so they aren't the material's own. Where a molecule has no bound empty level, its LUMO is a state of its box. The dipole is the whole cell's, and is positive where its positive end is on top. Bader's charges are from VASP's smooth valence density, in basins that critic2 found, and in tests lay up to 0.23 e from those of our DFT code (about 6% of Si's, and 10% of H's). ", "in_order": [{"state": "the surface before the step", "is": "a minimum", "lengths_Å": {"N143–H147": 1.01}, "stiff_vibrations_per_cm": [1524, 1529, 3501, 3502, 3601, 3602], "bonded_neighbours_Å": {"N134": "H140 1.01, H137 1.01, Si86 1.73", "N143": "H149 1.01, H147 1.01, Si89 1.73", "H147": "N143 1.01"}, "bader_charges_e": {"N134": -1.65, "N143": -1.66, "H147": 0.42}, "gap_eV": {"r²SCAN+rVV10": 3.7, "HSE06-D3(BJ)": 4.14}, "band_edges_from_the_vacuum_eV": {"r²SCAN+rVV10": {"highest_filled": -4.24, "lowest_empty": -0.54}, "HSE06-D3(BJ)": {"highest_filled": -4.87, "lowest_empty": -0.73}}, "dipole_e_Å": 0.75}, {"state": "the arriving gas", "is": "a molecule of AlC₄H₁₄N", "lengths_Å": {"Al160–H162": 1.6}, "stiff_vibrations_per_cm": [1838, 1841, 1862], "bonded_neighbours_Å": {"Al160": "H163 1.60, H161 1.60, H162 1.60, N166 2.05", "H162": "Al160 1.60"}, "bader_charges_e": {"Al160": 2.22, "H162": -0.75}, "homo_lumo_gap_eV": {"r²SCAN+rVV10": 5.97, "HSE06-D3(BJ)": 6.22}}, {"state": "the adsorbed complex", "is": "a minimum off the path, the lowest that was found with the gas whole, which may lie at another site", "energy_eV": -0.85, "lengths_Å": {"Al160–H162": 1.62, "Al160–N134": 2.09, "Al160–H140": 2.52}, "bonded_neighbours_Å": {"N134": "H140 1.02, H137 1.02, Si86 1.78, Al160 2.09", "H140": "N134 1.02", "Al160": "H162 1.62, H163 1.62, H161 1.63, N134 2.09, N166 2.23", "H162": "Al160 1.62"}, "bader_charges_e": {"N134": -1.73, "H140": 0.44, "Al160": 2.27, "H162": -0.75, "sum over the atoms from the gas": 0.03}, "gap_eV": {"r²SCAN+rVV10": 3.88, "HSE06-D3(BJ)": 4.31}, "dipole_e_Å": 0.58}, {"state": "the path's start", "is": "a minimum", "energy_eV": -0.82, "lengths_Å": {"H147–H162": 2.61, "Al160–N143": 2.1, "N143–H147": 1.02, "Al160–H162": 1.62, "Al160–N134": 3.96}}, {"state": "the saddle", "is": "a saddle", "energy_eV": 0.23, "lengths_Å": {"H147–H162": 1.3, "Al160–N143": 1.91, "N143–H147": 1.13, "Al160–H162": 2.44, "Al160–N134": 3.8}, "angles_deg": {"N143–H147–H162": 153, "Al160–H162–H147": 60, "H147–N143–Al160": 83, "H162–Al160–N143": 64}, "imaginary_wavenumber_per_cm": 389, "stiff_vibrations_per_cm": [1531, 1532, 1786, 1855, 1991, 3276, 3482, 3597], "bonded_neighbours_Å": {"N134": "H140 1.01, H137 1.01, Si86 1.72", "N143": "H149 1.03, H147 1.13, Si89 1.76, Al160 1.91", "H147": "N143 1.13", "Al160": "H163 1.60, H161 1.62, N143 1.91, N166 2.05", "H162": "none"}, "bader_charges_e": {"N134": -1.68, "N143": -1.88, "H147": 0.42, "Al160": 2.29, "H162": -0.59}, "gap_eV": {"r²SCAN+rVV10": 3.51, "HSE06-D3(BJ)": 3.8}, "dipole_e_Å": 0.94}, {"state": "the path's end", "is": "a minimum", "energy_eV": -0.88, "lengths_Å": {"H147–H162": 0.75, "Al160–N143": 1.82, "N143–H147": 2.39, "Al160–H162": 4.06, "Al160–N134": 3.62}, "stiff_vibrations_per_cm": [1528, 1792, 1820, 3406, 3481, 3587, 4288], "bonded_neighbours_Å": {"N134": "H140 1.01, H137 1.01, Si86 1.73", "N143": "H149 1.02, Si89 1.72, Al160 1.82", "H147": "H162 0.75", "Al160": "H163 1.61, H161 1.61, N143 1.82, N166 2.06", "H162": "H147 0.75"}, "bader_charges_e": {"N134": -1.67, "N143": -1.99, "H147": -0.01, "Al160": 2.29, "H162": -0.01}, "gap_eV": {"r²SCAN+rVV10": 3.42, "HSE06-D3(BJ)": 3.83}, "dipole_e_Å": 1.21}, {"state": "the surface after the step", "is": "a minimum", "lengths_Å": {"Al160–N143": 1.82, "Al160–N134": 3.93}, "stiff_vibrations_per_cm": [1527, 1790, 1831, 3404, 3492, 3596], "bonded_neighbours_Å": {"N134": "H140 1.01, H137 1.01, Si86 1.73", "N143": "H149 1.02, Si89 1.71, Al160 1.82", "Al160": "H163 1.61, H161 1.61, N143 1.82, N166 2.05"}, "bader_charges_e": {"N134": -1.67, "N143": -2.01, "Al160": 2.29}, "gap_eV": {"r²SCAN+rVV10": 3.54, "HSE06-D3(BJ)": 3.97}, "band_edges_from_the_vacuum_eV": {"r²SCAN+rVV10": {"highest_filled": -3.94, "lowest_empty": -0.4}, "HSE06-D3(BJ)": {"highest_filled": -4.52, "lowest_empty": -0.55}}, "dipole_e_Å": 1.01}, {"state": "the leaving gas", "is": "a molecule of H₂", "lengths_Å": {"H147–H162": 0.74}, "stiff_vibrations_per_cm": [4382], "bonded_neighbours_Å": {"H147": "H162 0.74", "H162": "H147 0.74"}, "bader_charges_e": {"H147": 0.0, "H162": 0.0}, "homo_lumo_gap_eV": {"r²SCAN+rVV10": 10.86, "HSE06-D3(BJ)": 11.46}}]}, "structures": {"about": "Positions in Å of the reacting groups and the atoms that hold them, with the vacuum along +z. The slab is periodic in its plane, so two bonded atoms may be printed a cell apart. The minima and saddles are r²SCAN+rVV10's.", "the path's start": "Si86 1.54 9.80 13.02; Si89 3.88 11.61 12.99; N134 2.12 9.01 14.43; H137 2.24 9.62 15.24; H140 1.79 8.08 14.66; N143 4.41 12.44 14.47; H147 3.92 13.33 14.56; H149 5.39 12.71 14.32; Al160 4.34 11.63 16.40; H161 5.68 10.76 16.13; H162 4.45 13.09 17.10; H163 2.83 11.04 16.25; C164 3.94 8.40 17.52; C165 4.80 9.27 18.40; N166 4.42 10.70 18.45; C167 5.46 11.42 19.19; C168 3.13 10.89 19.11; H169 4.29 7.37 17.59; H170 4.00 8.70 16.47; H171 2.88 8.41 17.81; H172 4.81 8.88 19.43; H173 5.83 9.24 18.03; H174 6.40 11.35 18.64; H175 5.19 12.47 19.27; H176 5.60 11.00 20.19; H177 2.90 11.96 19.12; H178 3.16 10.53 20.15; H179 2.35 10.38 18.56", "the saddle": "Si86 1.53 9.80 13.02; Si89 3.87 11.60 12.98; N134 2.11 9.00 14.44; H137 2.08 9.56 15.28; H140 1.81 8.05 14.60; N143 4.44 12.40 14.44; H147 3.82 13.28 14.77; H149 5.41 12.71 14.26; Al160 4.06 11.75 16.19; H161 5.11 10.55 16.40; H162 3.05 13.90 15.62; H163 2.57 11.34 16.62; C164 4.97 11.24 19.36; C165 5.73 12.26 18.53; N166 4.87 13.03 17.58; C167 5.73 14.00 16.86; C168 3.83 13.79 18.32; H169 5.69 10.64 19.92; H170 4.40 10.56 18.72; H171 4.30 11.71 20.07; H172 6.24 12.98 19.18; H173 6.48 11.75 17.92; H174 6.49 13.46 16.29; H175 5.11 14.58 16.18; H176 6.22 14.67 17.59; H177 3.29 14.39 17.60; H178 4.31 14.41 19.09; H179 3.14 13.09 18.79", "the path's end": "Si86 1.54 9.80 13.02; Si89 3.90 11.61 13.04; N134 2.09 8.98 14.43; H137 1.98 9.52 15.29; H140 1.80 8.02 14.56; N143 4.38 12.39 14.50; H147 4.31 14.74 14.87; H149 5.36 12.67 14.38; Al160 3.97 11.59 16.09; H161 4.84 10.30 16.51; H162 4.51 15.46 14.95; H163 2.41 11.53 16.46; C164 3.76 11.43 19.39; C165 4.96 12.14 18.80; N166 4.70 12.87 17.53; C167 5.99 13.43 17.05; C168 3.75 13.99 17.76; H169 4.08 10.89 20.28; H170 3.35 10.71 18.69; H171 2.97 12.12 19.68; H172 5.38 12.86 19.51; H173 5.74 11.41 18.57; H174 6.66 12.60 16.80; H175 5.82 14.04 16.16; H176 6.44 14.05 17.84; H177 3.61 14.53 16.83; H178 4.15 14.67 18.52; H179 2.79 13.59 18.08"}, "notes_on_the_results": {"doubts": ["The products apart lie below the path's end, so the surface or the molecule has rearranged, and the desorption energy is no plain binding energy."]}, "run_times": ["search for the step's paths with the learned potential PET-MAD and D3(BJ) (179 atoms): 9,365 s on 16 vCPUs (AMD EPYC).", "first guesses at the step's saddles with the learned potential PET-MAD and D3(BJ) (179 atoms): 1,211 s on 16 vCPUs (AMD EPYC).", "searches for saddles and their ends with a learned potential, and not DFT, 3 runs (179 atoms): 53 to 348 s each on one shared H100.", "relaxations with a learned potential, and not DFT, 2 runs (177 to 179 atoms): 57 to 65 s each on one shared H100.", "checks of the proposed structures with the learned potential PET-MAD and D3(BJ), 2 runs (179 atoms): 51 to 979 s each on 8 vCPUs (AMD EPYC, Intel Xeon).", "search for the lowest product with the learned potential PET-MAD and D3(BJ) (179 atoms): 944 s on 16 vCPUs (AMD EPYC).", "single points of a molecule or a capped cluster in HSE06-D3(BJ), ωB97M-V, r²SCAN+rVV10, in a triple-zeta basis, in PySCF, 3 runs (2 to 20 atoms): 4 to 86 s each on 8 vCPUs (Intel Xeon).", "CCSD(T) of a molecule or a capped cluster in a triple-zeta basis, with MP2 in a quadruple-zeta one, in PySCF, 3 runs (2 to 20 atoms): 4 to 204 s each on 8 vCPUs (Intel Xeon).", "single points of a molecule or a capped cluster in HSE06-D3(BJ), ωB97M-V, r²SCAN+rVV10, in a triple-zeta basis, in PySCF, 4 runs (32 to 34 atoms): 198 to 264 s each on 16 vCPUs (AMD EPYC, Intel Xeon).", "CCSD(T) of a molecule or a capped cluster in a triple-zeta basis, with MP2 in a quadruple-zeta one, in PySCF, in which at least one calculation stopped for want of memory, 4 runs (32 to 34 atoms): 93 to 135 s each on 16 vCPUs (AMD EPYC, Intel Xeon).", "CCSD(T) of a molecule or a capped cluster in a triple-zeta basis, with MP2 in a quadruple-zeta one, in PySCF, 4 runs (32 to 34 atoms): 1,848 to 2,123 s each on 32 vCPUs (AMD EPYC, Intel Xeon)."]}